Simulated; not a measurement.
{"formula": "KAgHfSe2S", "space_group": "P2_1/m", "property": "relaxed structure and formation energy", "method": {"name": "r²SCAN+rVV10", "program": "dft"}, "notes": ["A learned potential took the relaxation's first steps, and DFT finished it. No distortion of lower symmetry was looked for, except any that an order of spins or orbitals brings, so the crystal may be unstable against one.", "The values with spin–orbit coupling rest on a further run, with no atom moved. All the others leave it out.", "The hull is built from a list of measured and predicted phases of these elements, in the same method. Most of those were relaxed by a learned potential and then loosely by DFT, which in a few left the potential's cell as it was.", "In our tests the cohesive energies of 22 transition metals missed by 0.4 eV per atom on average, and a compound carries its elements' errors in proportion.", "A label such as Se1 counts that element's sites, in the structure's order.", "Our list of phases has no other structure of this formula, so none was compared.", "r²SCAN+rVV10 puts Cu's and Ag's filled d levels too high, so such a compound's gap is typically 0.6 to 1.1 eV too narrow, and can close."], "structure": {"cell": {"a": 7.963, "b": 3.909, "c": 9.939, "beta": 109.3}, "sites": [["K", "2e", 0.2291, 0.25, 0.188], ["Ag", "2e", 0.4302, 0.25, 0.897], ["Hf", "2e", 0.8071, 0.25, 0.337], ["Se", "2e", 0.4121, 0.25, 0.6337], ["Se", "2e", 0.9452, 0.25, 0.6302], ["S", "2e", 0.7704, 0.25, 0.0769]], "relaxed_in": "r²SCAN+rVV10", "before_relaxation": {"source": "a calculated one from the Open Quantum Materials Database", "space_group": "P2_1/m", "cell": {"a": 8.276, "b": 3.948, "c": 9.994, "beta": 109.91}, "sites": [["K", "2e", 0.2406, 0.25, 0.2003], ["Ag", "2e", 0.426, 0.25, 0.8953], ["Hf", "2e", 0.8089, 0.25, 0.335], ["Se", "2e", 0.3997, 0.25, 0.6291], ["Se", "2e", 0.9511, 0.25, 0.6313], ["S", "2e", 0.7642, 0.25, 0.0743]]}}, "values": {"formation_energy_eV_per_atom": -1.266, "energy_above_hull_meV_per_atom": 30, "cohesive_energy_eV_per_atom": 4.48, "band_gap_eV": 1.2, "gap_is_direct": false, "least_direct_gap_eV": 1.28, "density_g_per_cm3": 5.86, "volume_Å3_per_atom": 24.33, "magnetic_order": "none", "formation_energy_with_spin_orbit_eV_per_atom": -1.263, "band_gap_with_spin_orbit_eV": 1.16, "least_direct_gap_with_spin_orbit_eV": 1.25, "dimensions_of_bonding": 3, "is_polar": false, "nearest_neighbours_Å": {"Hf–S": 2.5, "Ag–Se": 2.57, "Hf–Se": 2.7, "K–Se": 3.27}, "neighbours": {"K": "4 Se (2 at 3.27 and 2 at 3.43 Å) and 3 S (2 at 3.28 and 1 at 3.45 Å)", "Ag": "1 Se at 2.57 Å, 3 S (2 at 2.59 and 1 at 2.71 Å), 2 Ag at 2.78 Å and 2 Hf at 3.15 Å [AgSeS₃ tetrahedron, angles 98 to 117°]", "Hf": "1 S at 2.50 Å, 5 Se (2 at 2.70, 2 at 2.72 and 1 at 2.75 Å) and 2 Ag at 3.15 Å [HfSSe₅ octahedron, angles 82 to 105°]", "Se1": "1 Ag at 2.57 Å, 2 Hf at 2.70 Å and 2 K at 3.43 Å", "Se2": "3 Hf (2 at 2.72 and 1 at 2.75 Å) and 2 K at 3.27 Å", "S": "1 Hf at 2.50 Å, 3 Ag (2 at 2.59 and 1 at 2.71 Å) and 3 K (2 at 3.28 and 1 at 3.45 Å)"}, "shortest_distances_of_other_pairs_Å": {"K–Ag": 3.66, "K–K": 3.91, "Hf–Hf": 3.91}, "lowest_mixture_of_other_formulas": [{"formula": "KAgHfSe3", "space_group": "Pnma", "share_of_atoms": 0.571, "formation_energy_eV_per_atom": -1.242, "structure_is_from": "OQMD"}, {"formula": "K2Hf3S7", "space_group": "P-1", "share_of_atoms": 0.286, "formation_energy_eV_per_atom": -1.803, "structure_is_from": "our own calculations"}, {"formula": "KAg3Se2", "space_group": "C2/m", "share_of_atoms": 0.143, "formation_energy_eV_per_atom": -0.496, "structure_is_from": "the Materials Project"}], "energy_above_that_mixture_meV_per_atom": 30}, "notes_on_the_results": {"notes": ["Through its 1 Se and 3 S, Ag shares edges with 2 Ag and 2 Hf, and corners with 2 Ag (Ag–S–Ag 98°) and 1 Hf. Through its 5 Se and 1 S, Hf shares edges with 2 Ag and 4 Hf, and a corner with 1 Ag. That count leaves out K.", "The formation energy is relative to bcc K, fcc Ag, hcp Hf, trigonal Se and orthorhombic S₈.", "No moments survive from a start with parallel spins.", "The band gap is indirect, from Γ to the zone-boundary point k = (0, 0, 0.5). The least direct gap lies at Γ. Here k is in the reciprocal axes of the conventional cell."], "on_the_method": {"known_error": "On compounds with a large volume per atom in our tests, it missed measured formation enthalpies by 0.06 eV per atom and volumes by 1.7% on average. Its competing phases and elements may have used any of our builds. Put on one zero, their energies agreed within 0.13 meV per atom in nine of ten, but about one magnetic run in fifty ended in another state."}}, "run_times": {"relaxation_and_ground_state": ["The learned potential PET-MAD, first guess at the structure, which DFT may not use (12 atoms): 13 s on 4 vCPUs (Intel Xeon).", "r²SCAN+rVV10 single point, 2 runs (12 atoms): 12 s (30 k-points) and 19 s (36 k-points, spin-polarised) on 4 vCPUs (Intel Xeon).", "r²SCAN+rVV10 single point (12 atoms, 140 k-points): 10 s on 16 vCPUs (Intel Xeon).", "r²SCAN+rVV10 relaxation (12 atoms, 36 k-points, 7 steps): 11 s on 16 vCPUs (Intel Xeon).", "r²SCAN+rVV10 single point with band energies, 2 runs (12 atoms, 36 k-points): 8 s (bands at 35 k-points) and 12 s (bands at 78 k-points) on 16 vCPUs (Intel Xeon).", "r²SCAN+rVV10+SOC single point with band energies (12 atoms, 30 k-points, bands at 14 k-points): 15 s on 16 vCPUs (Intel Xeon).", "Together these used 18 vCPU-minutes."]}}